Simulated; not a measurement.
{"formula": "Y2Ni3PdGe4", "space_group": "P-4m2", "property": "plasma frequency and Fermi velocity", "method": {"name": "r²SCAN", "program": "The DFT code and BoltzTraP2 26.3.1", "known_error": "In our tests on 28 metals, its plasma frequencies missed the measured ones by 13% in the median and were mostly too high, most of all in the magnets Fe and FeSn, at 1.7 and 2.6 times the measured."}, "notes": ["BoltzTraP2 interpolated the bands from 312 irreducible k-points. The sums over the Fermi surface are at 300 K, without spin–orbit coupling. The plasma frequency is Drude's, unscreened. All electrons are taken to have one mean free path λ, which isn't calculated. Correlations that make electrons heavier are left out."], "structure": {"cell": {"a": 4.094, "c": 9.725}, "sites": [["Y", "2g", 0, 0.5, 0.2552], ["Ni", "1a", 0, 0, 0], ["Ni", "2g", 0, 0.5, 0.6206], ["Pd", "1b", 0.5, 0.5, 0], ["Ge", "1c", 0.5, 0.5, 0.5], ["Ge", "1d", 0, 0, 0.5], ["Ge", "2g", 0, 0.5, 0.8591]], "relaxed_in": "r²SCAN", "starting_structure": "a calculated one from the Alexandria database"}, "values": {"plasma_frequency_eV": 4.66, "rms_fermi_velocity_1e5_m_per_s": 5.08, "resistivity_times_mean_free_path_1e-16_ohm_m2": 12.1, "lowest_plasma_frequency_eV": 3.73, "highest_plasma_frequency_eV": 5.06, "resistivity_times_mean_free_path_along_best_axis_1e-16_ohm_m2": 10.2, "resistivity_times_mean_free_path_along_worst_axis_1e-16_ohm_m2": 19.9}, "ground_state": {"method": "r²SCAN", "program": "dft", "energy_above_hull_meV_per_atom": 7, "magnetic_order": "none"}, "notes_on_the_results": {"notes": ["The plasma frequency is 5.06 eV in the ab plane and 3.73 along c, with a root mean square of 4.66. On their own k-mesh, these sums have 0.52 states per eV and atom at the Fermi level.", "The resistivity times λ is 10.2 × 10⁻¹⁶ Ω m² in the ab plane and 19.9 along c, with a harmonic mean of 12.1."]}, "run_times": {"this_property": ["r²SCAN single point with band energies (10 atoms, 256 k-points, bands at 56 k-points): 22 s on 4 vCPUs (AMD EPYC).", "r²SCAN single point with band energies, 4 runs (10 atoms, 256 k-points): from 15 s (bands at 135 k-points) to 35 s (bands at 320 k-points) on 16 vCPUs (AMD EPYC), summing to 94 s.", "BoltzTraP2, band interpolation and Boltzmann transport, 3 runs (10 atoms, 7 bands): from 5 s (56 irreducible k-points) to 5 s (312 irreducible k-points) on 4 vCPUs (AMD EPYC), summing to 15 s.", "Together these used 28 vCPU-minutes."]}}